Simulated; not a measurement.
{"formula": "Si", "space_group": "Fd-3m", "property": "point defect", "of": {"defect": "F on Si's site"}, "method": {"name": "HSE06 supercell at one k-point, with the atoms relaxed from where r²SCAN left them after a search in PBEsol, and corrected for its size, with r²SCAN's changes of energy in a larger supercell of 128 atoms", "program": "VASP 6.6.1, with our DFT code for the band gap and the permittivities, and pydefect 0.10.1 for the correction", "known_error": "This sort of defect wasn't checked systematically, but donors' levels deeper than 0.1 eV were 0.3 eV from measured ones on average, and anion vacancies' 0.5 eV; those tests had no larger supercell and no relaxation in the hybrid. This method failed a later check on impurities of many sorts, though it would have passed without the cases in Ge. It missed 11 of 52 measured levels, and we allowed at most a fifth. With each missed one put at a band edge, it was off by 17% of the gap on average, and a guess of mid-gap by 24%. That leaves out 54 more, which it hadn't settled or hadn't been run for. Of the 33 in hosts other than Ge it missed 2, and was off by 9%, against that guess's 24%."}, "notes": ["Only the nearest neighbours are listed, so longer bonds may be left out."], "caution": "Some of these results are doubtful; see the notes after them.", "structure": {"origin_choice": 2, "cell": {"a": 5.444}, "sites": [["Si", "8a", 0.125, 0.125, 0.125]], "relaxed_in": "r²SCAN", "starting_structure": "a measured one from the Crystallography Open Database"}, "values": {"host_band_gap_eV": 1.15}, "ground_state": {"method": "r²SCAN", "program": "our DFT code", "energy_above_hull_meV_per_atom": 0, "magnetic_order": "none"}, "notes_on_the_results": {"notes": ["Charges from +3 to −3 were calculated, in a supercell of 54 atoms whose images lie 11.5 Å apart. There, at one mean-value k-point, away from Γ, VASP relaxed 27 defect structures with PBEsol, and then, with r²SCAN, the best at each charge that the defect held. A relaxation stops, often at its first step in the second functional, once it is predicted to gain under 4 meV more in the first or 8 meV in the second, and that gain is counted. One that runs out of steps may have up to 50 meV left. The size correction (after Kumagai and Oba) uses a static permittivity of 11.7.", "VASP then relaxed the perfect cell and five of the defect's structures in HSE06, on the same lattice. The perfect cell's atoms hardly moved. The valence-band top is the perfect cell's highest level, moved by r²SCAN's step from its k-point to the true top, and the gap of 1.1 eV is HSE06's by our DFT code.", "With r²SCAN, VASP also relaxed the states that are stable or nearly so in a larger supercell, of 128 atoms whose images lie 15.4 Å apart, and corrected them likewise. That changed their energies by +0.24 eV at +1, +0.10 eV at 0, +0.29 eV at −1 and +0.25 eV at −2. HSE06 wasn't run in that cell, and its energies at those charges are given the same changes. A still larger cell might move a level by up to as much again, either way.", "As the Fermi level rises through the gap, the defect's charge goes from +1 to 0, then −1. (+1/0) lies 0.64 eV above the valence-band top and 0.51 eV below the conduction-band bottom. (0/−1) lies 1.07 eV above the valence-band top and 0.08 eV below the conduction-band bottom.", "Counting from the valence-band top, the study from r²SCAN's energies, in the same gap, has (+1/0) at 0.58 eV; (0/−1) at 1.07 eV.", "At a charge of +1, it has 1 Si at 1.67 Å, where Si had 4 Si at 2.36 Å (of which 3 Si are now 2.90 to 2.95 Å away), and lies 0.8 Å off the site. At a charge of 0, with one unpaired electron and 63% of the atoms' spin on two Si, it has 1 Si at 1.66 Å, where Si had 4 Si at 2.36 Å (of which 3 Si are now 2.80 to 2.95 Å away), and lies 0.9 Å off the site. At a charge of −1, it has 2 Si at 1.66 to 2.54 Å, where Si had 4 Si at 2.36 Å (of which 2 Si are now 2.95 Å away), and lies 1.2 Å off the site.", "At a charge of −3 it can rearrange, but the best such structure that was found misses being stable by 0.57 eV where it comes nearest: it has 2 Si at 1.66 to 2.46 Å, where Si had 4 Si at 2.36 Å (of which 2 Si are now 2.82 to 2.87 Å away), and lies 1.3 Å off the site.", "The defect's own relaxation in HSE06 gained 0.02 eV at +1, 0.01 eV at 0, 0.03 eV at −1, 0.01 eV at −2 and 0.03 eV at −3.", "At a charge of 0 the defect can capture a hole from the valence-band top, which frees 0.64 eV. The atoms then move, by 1.8 amu^½ Å in mass-weighted distance, and give 0.17 eV to phonons, so the emission peaks at 0.47 eV. By the forces that set off that motion, the phonons' mean energy is 35 meV, and so the Huang–Rhys factor is 4.7. That makes the band 0.18 eV wide at half its height in the cold, and 0.23 eV at 300 K. The two states' parabolas cross 0.34 eV up, which is the classical barrier to capture without light. Any error in HSE06's gap passes into these energies. Stiff modes rule the phonons' mean energy, so the Huang–Rhys factor is a lower bound. In our one test, HSE06 put the emission of C in GaN 0.6 eV too low.", "The level (0/−1) lies so near the conduction-band bottom that the charge −1 may not be stable.", "The functionals r²SCAN, HSE06 and DD-RSH-CAM agree that this defect can turn positive (a donor level) or negative (an acceptor level), and that it is stable at a charge of +1, 0 and −1. A level counts here however deep it is, and needn't dope the crystal. Of the levels that can be compared, (+1/0) differs most: r²SCAN, HSE06 and DD-RSH-CAM put it 50%, 56% and 56% of the way up their gaps, and differ by 6% of the gap. These results aren't independent: each hybrid starts from r²SCAN's structures and spins and tries no other charge, and r²SCAN takes HSE06's band edges.", "Across a series of dopants on Si's site in this crystal, r²SCAN, HSE06 and DD-RSH-CAM agree on the trend of the levels that all three give as values. Among 11 dopants, 61 pairs of those levels have the same charges and lie at least 5% of the gap apart in some functional, and all three put 61 of these pairs in the same order. That leaves out any level that one of them doesn't settle, on which they may agree less. On whether a dopant can turn positive, negative, both or neither anywhere in the gap, they agree for 14 of the 19 whose stable charges all three give.", "The remaining notes are on the crystal's structure and ground state.", "At its size, the gap in r²SCAN is typically 20 to 40% too narrow, by our tests, and can be under half the real one."]}, "run_times": {"this_property": ["Our DFT code, r²SCAN single point (2 atoms, 6×6×6 k-mesh): 5 s on 4 vCPUs (Intel Xeon).", "Our DFT code, HSE06 single point with band energies (2 atoms, 7×7×7 k-mesh, bands at 3 k-points): 4 s on 16 vCPUs (Intel Xeon).", "Our DFT code, r²SCAN single point with band energies (2 atoms, 432 k-points, bands at 4 k-points): 5 s on 4 vCPUs (Intel Xeon).", "Our DFT code, r²SCAN DFPT Γ-point phonons, permittivity and Born charges with their ground state (2 atoms, 7×7×7 k-mesh, 12×12×12 k-mesh for the density and further k-points of its own for the field's response): 14 s on 4 vCPUs (Intel Xeon).", "pydefect, finite-size charge corrections, 38 runs: 2 to 3 s each on 4 vCPUs (Intel Xeon), summing to 77 s.", "Its runs, timed or not, include those on the perfect crystal, and the semilocal search for the defect's structures."]}}